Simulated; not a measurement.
{"formula": "PbSe", "space_group": "Fm-3m", "property": "the elastic constants, and the bulk, shear and Young's moduli", "method": {"name": "small strains, starting from the crystal as relaxed in OFR2", "program": "VASP 6.6.1", "run_in": "OFR2", "as_run": ["VASP strained the relaxed crystal, in OFR2."], "in_general": "The cell is strained slightly along each independent direction, its atoms are relaxed, and the elastic constants are read from the stresses, in the ground state's own method and magnetic order. The moduli are Hill's means for a dense polycrystal at 0 K. They say how a perfect crystal gives at first, and nothing of when it yields or breaks. Our DFT code, VASP or ABINIT gives the forces and stresses, and our own scripts fit the constants to them. Outside our DFT code they also relax the atoms, and they correct VASP's stress for its cutoff."}, "notes": ["VASP strained the relaxed crystal, in OFR2."], "caution": "Some of these results are doubtful; see the notes after them.", "structure": {"cell": {"a": 6.1}, "sites": [["Pb", "4a", 0, 0, 0], ["Se", "4b", 0.5, 0.5, 0.5]], "relaxed_in": "OFR2", "starting_structure": "a measured one from the Crystallography Open Database"}, "values": {"bulk_modulus_in_GPa": 55, "shear_modulus_in_GPa": 31, "Young's_modulus_in_GPa": 78}, "notes_on_the_results": {"notes": ["Elastic constants in GPa (atoms relaxed under strains of about 1%): C₁₁ = 141, C₁₂ = 12.5, C₄₄ = 17.9.", "A polycrystal, by Hill's mean: bulk modulus 55.2 GPa, shear modulus 30.8 GPa, Young's modulus 77.8 GPa, Poisson's ratio 0.27. The crystal is so anisotropic that the mean is only a rough guide, since Reuss's and Voigt's bounds put the shear modulus between 25.1 and 36.4 GPa."]}, "run_times": {"this_calculation": ["The learned potential PET-OMat, finite-difference Hessian to precondition DFT's relaxation, 2 runs (2 atoms): 1 s each on 4 vCPUs (AMD EPYC).", "VASP, OFR2 relaxation in a fixed cell for the elastic constants, 2 runs (2 atoms, 1,024 k-points, 1 step): 48 to 49 s each on 16 vCPUs (AMD EPYC).", "Together these used 26 vCPU-minutes."]}}